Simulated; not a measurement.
{"formula": "Hf2FeCo", "space_group": "P4/mmm", "property": "optical response and colour of a metal", "method": {"name": "r²SCAN", "program": "dft", "known_error": "In our tests on 21 metals, its reflectance near 633 nm missed the measured one by 4 percentage points in the median, but by 19 to 28 in copper, TiN and AuAl₂, and in an earlier test by 38 in VN."}, "notes": ["The spectrum is that of independent particles, without local fields or spin–orbit coupling. The free electrons' damping isn't calculated, but taken as 0.1 eV. The transitions between bands are smeared by 0.1 eV, and their lifetimes, which would smooth peaks and dips, are left out.", "A reflectance is a flat surface's at normal incidence, and the colour is that of its mirror reflection in daylight. They and ε are means over polarisations. The film is free-standing and has that mean ε, and the sunlight is AM1.5G. The sphere is far smaller than the wavelength, and a value for a range is a mean over photon energy.", "These are the figures of the magnetic order that is given, and can change much with that order. The plasma energy and colour can be far off if the moments are false.", "The lowest plasmon is taken as the first energy at which ε₁ rises through zero with an ε₂ under 2, or under 5 if that zero is sharp. The strongest peak of energy loss can lie far higher. Over 8 eV ε₁ often grazes zero, so the plasmon can be many eV wide, and another zero could have counted. Its energy hasn't been tested against measurement.", "The remaining notes are on the crystal's structure and ground state.", "r²SCAN puts the magnetic metals Cr, Fe and Co too low in energy beside many of their compounds, so one that has been made can seem unstable, most of all where that element is among its competing phases.", "r²SCAN can give a metal moments that are too large, or that the real one lacks, and can choose the wrong order."], "values": {"unscreened_plasma_energy_of_free_electrons_eV": 4.81, "least_unscreened_plasma_energy_over_polarisations_eV": 4.66, "polarisation_of_plasmon_and_onset": "none, as they are those of the mean ε", "lowest_plasmon_eV": 18.68, "interband_onset_eV": null, "reflectance_percent": {"450 nm": 47, "550 nm": 49, "633 nm": 47, "650 nm": 46}, "permittivity_at_633_nm": {"ε1": 11, "ε2": 18}, "interband_ε2": {"0.5 eV": 29, "0.75 eV": 16, "1 eV": 12, "1.25 eV": 13, "1.5 eV": 14, "2 eV": 18, "3 eV": 18, "5 eV": 11}, "colour_CIELAB": {"L*": 75, "a*": -2, "b*": 2, "C*": 2}, "sunlight_absorbed_by_an_opaque_piece_percent": 49, "daylight_through_a_10_nm_film_percent": 23, "width_of_hyperbolic_range_eV": 0.0, "absorption_of_a_small_sphere_in_water_um2_per_um3": {"400 to 700 nm": 11, "700 to 1350 nm": 7.1}, "mean_interband_ε2_from_800_to_2500_nm": 16}, "structure": {"cell": {"a": 3.152, "c": 6.315}, "sites": [["Hf", "2g", 0, 0, 0.2465], ["Fe", "1c", 0.5, 0.5, 0], ["Co", "1d", 0.5, 0.5, 0.5]], "relaxed_in": "r²SCAN", "starting_structure": "a calculated one from the Alexandria database"}, "ground_state": {"method": "r²SCAN", "program": "dft", "energy_above_hull_meV_per_atom": 29, "magnetic_order": "ferromagnetic"}, "notes_on_the_results": {"notes": ["The free electrons' plasma energy is 4.81 eV (4.9 across c and 4.7 along c). The mean ε₁ first rises through zero at 1.13 eV, but with an ε₂ of 14 that is too damped to count as a plasmon. The lowest zero that is sharp, or has little loss, is the plasmon at 18.68 eV.", "Up to 8 eV, the mean ε₂ of the transitions between bands has a local peak of 20 at 2.2 eV. It is already over 1 at 0.3 eV, the lowest energy that is looked at, so no onset is given. A clear window, in which it stays under 1 just above the plasmon, is looked for only where the plasmon lies under 5 eV.", "Between 0.5 and 5 eV, a small sphere of it in water absorbs with its most prominent peak at 1.11 eV, where its cross-section for each volume is 8.2 μm² per μm³ and ε is −0.68 + 13i for the polarisation that absorbs most. By 5 eV that cross-section has risen further, to 47. The sphere's plasmon needs ε₁ near −3.5 and a small ε₂.", "From 5.39 eV to 5.50 eV, ε₁ is negative for one polarisation and positive for another. But to count as hyperbolic it has to be larger in size than ε₂ in both, and no such range is 0.05 eV wide. Within that stretch it comes nearest at 5.44 eV, where ε is −1.4 + 12i across c and 0.23 + 11i along c.", "The remaining notes are on the crystal's structure and ground state.", "Another structure of this formula, one built by analogy with a form of Hf₂FeRh, in space group Fm-3m, lies 5 meV per atom below the crystal."]}, "run_times": {"this_property": ["r²SCAN single point with independent-particle optics (4 atoms, 3,456 k-points, 86 bands, k·p interpolation between the k-points, spin-polarised): 3.6 min on 4 vCPUs (AMD EPYC)."]}}